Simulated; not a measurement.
{"formula": "YCu4In6", "space_group": "I-42m", "property": "plasma frequency and Fermi velocity", "method": {"name": "r²SCAN", "program": "The DFT code and BoltzTraP2 26.3.1", "known_error": "In our tests on 28 metals, its plasma frequencies missed the measured ones by 13% in the median and were mostly too high, most of all in the magnets Fe and FeSn, at 1.7 and 2.6 times the measured."}, "notes": ["BoltzTraP2 interpolated the bands from 1470 irreducible k-points. The sums over the Fermi surface are at 300 K, without spin–orbit coupling. The plasma frequency is Drude's, unscreened. All electrons are taken to have one mean free path λ, which isn't calculated. Correlations that make electrons heavier are left out."], "values": {"plasma_frequency_eV": 4.19, "rms_fermi_velocity_1e5_m_per_s": 6.91, "resistivity_times_mean_free_path_1e-16_ohm_m2": 20.9, "lowest_plasma_frequency_eV": 3.72, "highest_plasma_frequency_eV": 4.4, "resistivity_times_mean_free_path_along_best_axis_1e-16_ohm_m2": 19.1, "resistivity_times_mean_free_path_along_worst_axis_1e-16_ohm_m2": 26.0}, "structure": {"cell": {"a": 6.764, "c": 9.638}, "sites": [["Y", "2a", 0, 0, 0], ["Cu", "8i", 0.16, 0.16, 0.4327], ["In", "4c", 0, 0.5, 0], ["In", "8i", 0.1878, 0.1878, 0.7148]], "relaxed_in": "r²SCAN", "starting_structure": "a calculated one from the Alexandria database"}, "ground_state": {"method": "r²SCAN", "program": "dft", "energy_above_hull_meV_per_atom": 44, "magnetic_order": "none"}, "notes_on_the_results": {"notes": ["The plasma frequency is 4.40 eV in the ab plane and 3.72 along c, with a root mean square of 4.19. On their own k-mesh, these sums have 0.28 states per eV and atom at the Fermi level.", "The resistivity times λ is 19.1 × 10⁻¹⁶ Ω m² in the ab plane and 26.0 along c, with a harmonic mean of 20.9."]}, "run_times": {"this_property": ["r²SCAN single point with band energies (11 atoms, 200 k-points, bands at 40 k-points): 28 s on 4 vCPUs (Intel Xeon).", "r²SCAN single point with band energies, 9 runs (11 atoms, 200 k-points): from 14 s (bands at 102 k-points) to 61 s (bands at 735 k-points) on 16 vCPUs, summing to 6.1 min.", "BoltzTraP2, band interpolation and Boltzmann transport, 5 runs (11 atoms, 5 bands): from 6 s (244 irreducible k-points) to 21 s (1,470 irreducible k-points) on 4 vCPUs (AMD EPYC), summing to 53 s.", "Together these used 1.7 vCPU-hours."]}}